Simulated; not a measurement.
{"formula": "Ca3Rh3Ge8", "space_group": "C2/m", "property": "relaxed structure and formation energy", "method": {"name": "r²SCAN", "program": "dft", "known_error": "On alloys and other crystals with few anions or none in our tests, it missed measured formation enthalpies by 0.05 eV per atom and volumes by 1.5% on average. Its competing phases and elements may have used any of our builds. Put on one zero, their energies agreed within 0.13 meV per atom in nine of ten, but about one magnetic run in fifty ended in another state."}, "notes": ["A learned potential took the relaxation's first steps, and DFT finished it. No distortion of lower symmetry was looked for, except any that an order of spins or orbitals brings, so the crystal may be unstable against one.", "The hull is built from a list of measured and predicted phases of these elements, in the same method. Most of those were relaxed by a learned potential and then loosely by DFT, which in a few left the potential's cell as it was.", "In our tests the cohesive energies of 22 transition metals missed by 0.4 eV per atom on average, and a compound carries its elements' errors in proportion.", "The states at the Fermi level are averaged over about 0.1 eV.", "A label such as Ca1 counts that element's sites, in the structure's order.", "The formation energy is relative to fcc Ca, fcc Rh and diamond Ge.", "Our list of phases has no other structure of this formula, so none was compared."], "values": {"formation_energy_eV_per_atom": -0.501, "energy_above_hull_meV_per_atom": 144, "cohesive_energy_eV_per_atom": 4.33, "band_gap_eV": 0.0, "states_at_fermi_level_per_eV_per_atom": 0.37, "unenhanced_sommerfeld_coefficient_mJ_per_K2_per_mol_of_atoms": 0.87, "density_g_per_cm3": 6.44, "volume_Å3_per_atom": 18.6, "magnetic_order": "none", "dimensions_of_bonding": 3, "is_polar": false, "nearest_neighbours_Å": {"Rh–Ge": 2.45, "Ca–Ge": 2.94}, "neighbours": {"Ca1": "12 Ge at 3.07 to 3.49 Å and 4 Rh at 3.54 Å", "Ca2": "9 Ge at 2.94 to 3.21 Å and 3 Rh (1 at 3.15 and 2 at 3.27 Å) [2 more Ge at 3.56 to 3.60 Å]", "Rh1": "8 Ge (2 at 2.46, 4 at 2.70 and 2 at 2.81 Å) [distorted cube]", "Rh2": "5 Ge (1 at 2.45, 3 at 2.48 and 1 at 2.67 Å), 5 Ca (1 at 3.15, 2 at 3.27 and 2 at 3.54 Å) and 2 Rh at 3.19 Å", "Ge1": "1 Rh at 2.46 Å, 4 Ge (2 at 2.58 and 2 at 2.96 Å) and 4 Ca (1 at 2.94, 2 at 3.01 and 1 at 3.07 Å)", "Ge2": "4 Rh (1 at 2.45, 2 at 2.48 and 1 at 2.81 Å), 2 Ge at 2.83 Å and 3 Ca (1 at 3.10 and 2 at 3.12 Å) [1 more Ca at 3.60 Å]", "Ge3": "1 Rh at 2.48 Å, 3 Ge (2 at 2.58 and 1 at 2.69 Å) and 5 Ca (2 at 3.05, 2 at 3.14 and 1 at 3.21 Å)", "Ge4": "3 Rh (1 at 2.67 and 2 at 2.70 Å), 5 Ge (1 at 2.69, 2 at 2.83 and 2 at 2.96 Å) and 4 Ca (1 at 3.17, 2 at 3.49 and 1 at 3.56 Å) [1 more Ge at 3.18 Å]"}, "lowest_mixture_of_other_formulas": [{"formula": "CaRh2Ge2", "space_group": "I4/mmm", "share_of_atoms": 0.536, "formation_energy_eV_per_atom": -0.867, "structure_is_from": "the Materials Project"}, {"formula": "CaGe2", "space_group": "R-3m", "share_of_atoms": 0.321, "formation_energy_eV_per_atom": -0.56, "structure_is_from": "the Materials Project"}, {"formula": "Ge", "share_of_atoms": 0.143}], "energy_above_that_mixture_meV_per_atom": 144}, "structure": {"cell": {"a": 15.793, "b": 4.358, "c": 8.571, "beta": 117.99}, "sites": [["Ca", "2a", 0, 0, 0], ["Ca", "4i", 0.287, 0, 0.3256], ["Rh", "2c", 0, 0, 0.5], ["Rh", "4i", 0.3213, 0, 0.9915], ["Ge", "4i", 0.1245, 0, 0.4037], ["Ge", "4i", 0.1456, 0, 0.8519], ["Ge", "4i", 0.3614, 0, 0.7446], ["Ge", "4i", 0.481, 0, 0.3006]], "relaxed_in": "r²SCAN", "before_relaxation": {"source": "a calculated one from the Alexandria database", "space_group": "C2/m", "cell": {"a": 15.871, "b": 4.431, "c": 8.619, "beta": 118.59}, "sites": [["Ca", "2a", 0, 0, 0], ["Ca", "4i", 0.2865, 0, 0.3194], ["Rh", "2c", 0, 0, 0.5], ["Rh", "4i", 0.3218, 0, 0.9923], ["Ge", "4i", 0.1293, 0, 0.4127], ["Ge", "4i", 0.1438, 0, 0.8502], ["Ge", "4i", 0.3596, 0, 0.743], ["Ge", "4i", 0.4836, 0, 0.3038]]}}, "notes_on_the_results": {"notes": ["No lower state came from starting with parallel or opposed spins."]}, "run_times": {"relaxation_and_ground_state": ["The learned potential PET-MAD, first guess at the structure, which DFT may not use (14 atoms): 15 s on 4 vCPUs (AMD EPYC).", "r²SCAN single point, 3 runs (14 atoms): from 24 s (135 k-points, light settings) to 29 s (144 k-points, light settings) on 4 vCPUs (Intel Xeon), summing to 82 s.", "r²SCAN single point, 10 runs: from 11 s (14 atoms, 160 k-points, light settings) to 52 s (28 atoms, 72 k-points, spin-polarised, light settings) on 16 vCPUs (Intel Xeon), summing to 4.5 min.", "r²SCAN relaxation (14 atoms, 144 k-points, 7 steps): 34 s on 16 vCPUs (Intel Xeon).", "r²SCAN single point with band energies (14 atoms, 200 k-points, bands at 239 k-points): 27 s on 16 vCPUs (Intel Xeon).", "Together these used 95 vCPU-minutes."]}}